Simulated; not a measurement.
{"fragment": "Ti(N(CH3)2)Cl2", "formula": "TiC2H6NCl2", "face": "TiN(100)", "about": "Part of a network of reactions for the thermal atomic layer deposition of TiN on itself. The slab was cut from the crystal at rev-vdW-DF2's lattice (a = 4.230 Å), and is 6.4 Å thick, with its lowest 50% of atoms held and N and Ti outermost. In rev-vdW-DF2 it had the lowest surface energy of 6 endings with the film's own formula, of 6 low-index faces that aren't polar, each in its smallest cell. In rev-vdW-DF2's tests of this slab with Cl, CO and an adatom, a finer k-mesh than the energies' moved an energy of adsorption by up to 0.03 eV (1.4%), a wider cell (where the site was the same) by 0.010 eV (0.5%), and more held layers by 0.12 eV (6.2%), where the percentages are of those energies' mean size. Its low work function can bring the program's warning of density in the vacuum, but 7.5 Å more vacuum moved the energies of NH₃, NH₂ and Br by under 0.001 eV (0.1% of their binding). Vibrations are taken on a rigid slab, so by the reduced mass the stretch of a bond to one of its N, other than H's, can be a quarter or more too low.", "method": "Plane-wave PAW DFT. rev-vdW-DF2 made the structures and vibrations, from starts that learned potentials proposed, and r²SCAN+rVV10, optB88-vdW and RPBE are single points on those structures. optB88-vdW is close kin to rev-vdW-DF2, so their agreement shows little, and RPBE has no dispersion, so it binds large fragments too weakly. A star marks what is adsorbed. Each fragment is alone in its cell on a clean face, where a film that grows is crowded and rough. Energies are electronic, with no zero-point energy unless they say so. The slab is Ti48N48, with its lowest 48 atoms held, in a cell of 1.07 nm² by 22.5 Å, with a dipole correction. Its k-mesh is 2×2 shifted for structures and 3×3 for energies, which are extrapolated from a Gaussian smearing of 0.2 eV. Each energy had a search for lower electronic states. rev-vdW-DF2's also tested for a magnet, and the other methods have spin only where it found one. Free molecules and solids were relaxed in rev-vdW-DF2 too, in cells and meshes of their own, and each method has one cutoff for them and the slab. Atoms count as bonded within 1.22 times the sum of their covalent radii plus 0.1 Å, and hollows of different stacking aren't told apart. Wavenumbers are with the slab held still, so by the reduced mass the stretch of a bond to one of its atoms is too low, by up to about half where that atom is much the lighter.", "search": "The learned potential PET-MAD relaxed 112 starts, which were made by docking it at random sites. It then tried 96 changes to the lowest. Another learned potential relaxed 144 more starts. DFT relaxed 3 of the proposed structures.", "known_errors": ["Against 9 binding energies of H, O and small molecules on Ru, Rh and Ir, derived from measurements, the mean absolute error was 0.33 eV (29% of the mean size) in rev-vdW-DF2, 0.49 (43%) in r²SCAN+rVV10, 0.33 (29%) in optB88-vdW and 0.29 (25%) in RPBE. In rev-vdW-DF2, all of them were too strong. RPBE's error is mostly that of NH₃ and two alkanes, which it binds too weakly or not at all. In rev-vdW-DF2, 7 differences between them of over 0.2 eV (0.61 on average) were 25% off, and 100% had the right sign. So rev-vdW-DF2 missed our pass mark (0.2 eV and 25%, with differences under 50% off and 85% right in sign). Trends between faces are barely tested. No measured case had a halogen, a precursor or a large ligand, or was on Mo or a compound.", "In all 26 whole reactions that were checked against tabulated enthalpies (of metal halides, carbonyls and RuO₄), all four methods put the way from the gaseous precursor to the film too far uphill, by a mean 1.6 to 1.9 eV a molecule (47% to 57% of the mean size). Their spread doesn't show this error, and how it's shared among the steps is unknown.", "A random 75 early fragments were searched again, about three times as hard and from another seed. In rev-vdW-DF2 that found a state over 0.1 eV lower (3% of a mean formation energy) in 6 of them, by at most 0.8 eV. The larger ones among them had had about 50 to 65 starts on PET-MAD, where later ones have 112."], "formation_energy_eV": {"reaction": "Ti(solid) + 2 CH4(g) + NH3(g) + 2 HCl(g) → Ti(N(CH3)2)Cl2* + 3.5 H2(g)", "rev-vdW-DF2": -3.5, "r²SCAN+rVV10": -3.74, "optB88-vdW": -3.87, "RPBE": -1.28, "range": "2.59 eV, 84% of their mean size (0.37 eV without RPBE)", "signs": "agree"}, "in_rev-vdW-DF2": {"bonded": "Ti to 1 N and 4 Ti; N to 1 Ti; Cl to 1 Ti (×2)", "bonds_to_the_slab_Å": {"Ti1–N(s)": [1.95], "Ti1–Ti(s)": [2.75, 3.02, 3.03, 3.34], "N6–Ti(s)": [2.26], "Cl11–Ti(s)": [2.71], "Cl12–Ti(s)": [2.7]}, "own_bonds_Å": {"Ti1–N6": 2.02, "C2–N6": 1.47, "N6–C7": 1.47, "Ti1–Cl11": 2.32, "Ti1–Cl12": 2.32}, "bader_charge_e": -0.27, "bader_charges_e": {"Ti1": 1.65, "C2": 0.3, "N6": -1.16, "C7": 0.3, "Cl11": -0.68, "Cl12": -0.68}, "work_function_eV": {"clean": 3.17, "with_it": 3.43}, "d_band_centre_of_the_bonded_atoms_when_clean_eV": 0.79, "largest_move_of_a_slab_atom_Å": 0.15, "wavenumbers_cm-1": "60 70 84 103 106 127 134 175 180 234 246 267 273 319 351 384 400 522 906 1017 1056 1091 1100 1207 1369 1394 1416 1432 1443 1456 2820 2823 2906 2909 3043 3047", "poses_and_their_eV_above_it_on_the_structures_mesh": [["Ti to 1 N and 4 Ti; N to 1 Ti; Cl to 1 Ti (×2)", 0.0], ["Ti to 1 N and 4 Ti; N to 1 Ti; Cl to 1 Ti (×2)", 0.1]], "structure_Å": "Ti1 0.00 0.00 2.00; C2 2.85 -0.64 2.79; H3 2.82 -0.64 3.90; H4 2.57 -1.64 2.43; H5 3.91 -0.44 2.50; N6 1.97 0.39 2.23; C7 2.39 1.69 2.79; H8 3.44 1.90 2.51; H9 1.74 2.50 2.44; H10 2.35 1.67 3.90; Cl11 -0.20 -2.22 2.64; Cl12 -1.03 1.97 2.63; Ti(s) 1.82 0.36 -0.03; Ti(s) -2.50 -0.50 -0.15; Ti(s) 0.07 -2.22 -0.06; Ti(s) -0.79 2.07 -0.06; N(s) -0.33 -0.07 0.08"}, "run_times": ["a search for a fragment's poses with the learned potential PET-MAD (108 atoms): 448 s on 16 vCPUs (AMD EPYC).", "relaxations with a learned potential, and not DFT (108 atoms): 30 s on one shared H100.", "rev-vdW-DF2 relaxation of a slab, 4 runs (96 to 108 atoms): 72 to 222 s each on 16 vCPUs (AMD EPYC, Intel Xeon).", "rev-vdW-DF2 single point on a slab, with a search for lower electronic states, 3 runs (96 to 108 atoms): 50 to 361 s each on 16 vCPUs (AMD EPYC, Intel Xeon).", "r²SCAN+rVV10 single point on a slab, with a search for lower electronic states, 2 runs (96 to 108 atoms): 131 to 164 s each on 16 vCPUs (AMD EPYC).", "optB88-vdW single point on a slab, with a search for lower electronic states, 2 runs (96 to 108 atoms): 105 to 108 s each on 16 vCPUs (Intel Xeon).", "RPBE single point on a slab, with a search for lower electronic states, 2 runs (96 to 108 atoms): 47 to 56 s each on 16 vCPUs (AMD EPYC, Intel Xeon).", "rev-vdW-DF2 force constants of an adsorbate by finite differences in the DFT code, 2 runs (108 atoms): 949 to 977 s each on 16 vCPUs (AMD EPYC, Intel Xeon)."]}